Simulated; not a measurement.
{"material": "amorphous Sn₈₀Si₂₀ oxide", "family": "amorphous oxide semiconductors", "design": {"base": "Sn", "second": "Si", "second_percent": 20, "third": null, "third_percent": 0, "fourth": null, "fourth_percent": 0}, "nominal_atomic_percent": {"O": 66.67, "Si": 6.67, "Sn": 26.67}, "method": "One cell of this glass, which learned potentials quenched from the melt and DFT then relaxed. One cell's values scatter about the glass's. Springs kept the hot anions from pairing. So fast a quench leaves more disorder than a real glass has, and the composition may really crystallise or unmix. VASP then calculated the cells in r²SCAN+rVV10 at one k-point, without spin. A cell counts as relaxed if no force is over 0.15 eV/Å. A learned potential proposes how the ions follow a strain or a field, and directions in which it slides are pinned. That can leave one cell's modulus a fifth too high. The moduli are Voigt's averages, an upper bound. Neighbours are counted within 1.32 times the cation's usual distance to its three nearest anions, and their means are over the cations. The mean bond length averages each kind of bond's median. The formation energy is from the elements' crystals and molecules, whose runs had their own cutoff and k-meshes, with no correction. The electrons' responses are plain r²SCAN's. The spectrum is of independent electrons on a finer mesh, with the empty bands raised by HSE06's shift. Tauc's line is fitted where α is 30,000 to 200,000 per cm, and no gap is given where it ends well below the cells' lowest transitions. The index is at 633 nm, from ε∞ in a finite field, with that spectrum's dispersion.", "check_against_measurements": {"summary": "Against measurements on dense films and bulk glasses of oxides and oxynitrides, this method's mean error, and its root-mean-square error in a change, were: density 1% low and 5% (45 cases); Young's modulus 18% low and 21% (29 cases); index 1% high and 3% (34 cases); dielectric constant κ 3% low and 37% (76 cases); Tauc gap 13% low and 23% (31 cases, and 1 with no value). Over amorphous materials of all sorts, they were 1% high and 2% for 50 bond lengths, and 1% high and 13% for 53 coordination numbers. No formation energy or thermal conductivity was compared.", "properties": {"density": {"bar": "met", "least_change_taken_as_resolved": "12%"}, "Young's modulus": {"bar": "missed, with an error in a change of 21% (23% among films), against a bar of 11% and 64% for predicting no change", "least_change_taken_as_resolved": "26%"}, "refractive index": {"bar": "missed, with an error in a change of 4.1% among films, against a bar of 3.5% and 19% for predicting no change", "least_change_taken_as_resolved": "7%"}, "dielectric constant κ": {"bar": "missed, with an error in a change of 37% (45% among films), against a bar of 15% and 90% for predicting no change", "least_change_taken_as_resolved": "57%"}, "mean bond length": {"bar": "missed, with an error in a change of 2.7% among films, against a bar of 2% and 22% for predicting no change", "least_change_taken_as_resolved": "4%"}, "mean coordination number": {"bar": "missed, with an error in a change of 13% (15% among films), against a bar of 10% and 69% for predicting no change", "least_change_taken_as_resolved": "17%"}}}, "atoms_in_the_cell": {"O": 68, "Si": 7, "Sn": 27}, "density_g_per_cm3": 5.682, "youngs_modulus_gpa": 101.849, "mean_coordination": 5.471, "mean_bond_length_angstrom": 2.003, "formation_energy_ev_per_atom": -1.955, "bulk_modulus_gpa": 75.677, "shear_modulus_gpa": 39.919, "failures": [], "structure_from_the_learned_potential": {"cubic_cell_side_angstrom": 10.951, "positions_angstrom": {"O": [[0.268, 9.181, 6.77], [2.365, 6.304, 0.363], [7.353, 8.998, 0.71], [3.656, 8.148, 4.655], [4.051, 0.476, 8.058], [3.846, 1.506, 1.348], [7.847, 4.779, 7.298], [0.421, 6.904, 9.453], [2.051, 0.965, 10.596], [7.179, 1.977, 6.86], [8.82, 8.286, 3.287], [7.558, 3.237, 3.189], [1.586, 0.542, 2.219], [8.836, 0.21, 2.207], [0.618, 4.706, 10.921], [8.928, 5.542, 10.409], [3.589, 2.682, 6.527], [5.966, 6.463, 4.075], [1.864, 6.795, 2.836], [1.371, 2.168, 8.143], [4.986, 10.132, 10.819], [5.391, 8.959, 6.792], [9.803, 1.122, 7.524], [9.197, 8.084, 8.168], [3.31, 4.655, 2.849], [4.795, 7.499, 2.005], [7.71, 7.257, 6.062], [3.875, 2.266, 3.907], [10.142, 4.072, 8.499], [0.137, 7.405, 4.795], [5.34, 2.494, 9.218], [1.642, 10.557, 8.373], [7.432, 6.148, 1.694], [10.201, 1.773, 10.59], [1.459, 9.266, 3.565], [6.994, 9.892, 9.064], [7.566, 0.426, 0.04], [1.308, 1.706, 5.279], [5.465, 0.75, 5.559], [5.913, 3.824, 5.431], [10.222, 6.176, 6.847], [8.84, 5.342, 4.489], [3.617, 5.369, 5.289], [9.204, 3.339, 1.39], [7.923, 3.014, 9.534], [3.863, 10.659, 3.28], [7.019, 6.946, 8.678], [10.452, 5.848, 2.216], [5.99, 4.897, 9.955], [2.635, 8.755, 9.754], [6.375, 2.945, 0.676], [9.706, 3.121, 5.783], [1.595, 3.01, 1.471], [1.522, 4.492, 6.313], [8.382, 1.103, 4.643], [4.886, 7.292, 9.975], [2.169, 7.537, 7.15], [10.451, 10.063, 9.799], [4.912, 5.818, 7.667], [2.763, 9.386, 1.254], [0.825, 4.145, 3.857], [10.684, 8.838, 1.195], [2.914, 10.329, 5.83], [8.37, 9.636, 6.096], [2.446, 5.156, 8.969], [6.455, 9.429, 3.766], [10.368, 10.42, 4.564], [6.053, 1.19, 2.9]], "Si": [[5.626, 6.192, 9.088], [6.4, 3.347, 10.08], [2.211, 1.614, 1.152], [2.392, 10.148, 2.596], [4.422, 1.248, 2.83], [6.599, 10.073, 10.592], [1.457, 5.783, 10.037]], "Sn": [[1.817, 8.647, 5.49], [10.315, 1.189, 5.515], [9.816, 3.75, 10.472], [9.287, 10.051, 0.546], [4.84, 9.799, 5.125], [0.82, 8.673, 8.682], [7.689, 1.858, 1.633], [8.993, 6.054, 8.538], [9.653, 8.028, 6.13], [8.642, 4.896, 2.523], [0.001, 7.762, 2.798], [7.163, 8.669, 7.541], [3.342, 10.637, 9.736], [10.689, 4.85, 5.434], [2.383, 1.054, 6.88], [6.986, 5.484, 5.576], [8.73, 2.935, 7.632], [2.662, 3.58, 4.752], [5.266, 1.943, 7.355], [0.215, 0.95, 9.13], [3.923, 6.437, 3.58], [6.721, 2.177, 4.711], [6.817, 7.751, 2.585], [8.427, 10.139, 4.057], [2.97, 5.701, 7.168], [1.438, 4.936, 1.993], [3.632, 7.845, 0.383]]}}, "structure_relaxed_by_dft": {"cubic_cell_side_angstrom": 10.948, "positions_angstrom": {"O": [[0.271, 9.166, 6.753], [2.365, 6.291, 0.357], [7.352, 9.003, 0.723], [3.665, 8.137, 4.648], [4.059, 0.473, 8.06], [3.839, 1.494, 1.342], [7.851, 4.786, 7.315], [0.419, 6.882, 9.437], [2.042, 0.949, 10.587], [7.18, 1.976, 6.866], [8.829, 8.282, 3.313], [7.54, 3.246, 3.199], [1.576, 0.537, 2.216], [8.831, 0.22, 2.213], [0.618, 4.695, 10.912], [8.926, 5.536, 10.422], [3.591, 2.691, 6.534], [5.971, 6.461, 4.07], [1.864, 6.796, 2.82], [1.381, 2.172, 8.135], [4.97, 10.102, 10.805], [5.4, 8.975, 6.799], [9.806, 1.128, 7.521], [9.225, 8.095, 8.173], [3.31, 4.653, 2.828], [4.799, 7.495, 1.991], [7.701, 7.266, 6.072], [3.892, 2.277, 3.902], [10.155, 4.05, 8.513], [0.139, 7.359, 4.79], [5.34, 2.491, 9.217], [1.63, 10.55, 8.356], [7.444, 6.159, 1.69], [10.2, 1.75, 10.606], [1.45, 9.257, 3.576], [7.002, 9.898, 9.072], [7.533, 0.444, 0.051], [1.318, 1.711, 5.266], [5.461, 0.75, 5.561], [5.909, 3.826, 5.451], [10.211, 6.175, 6.853], [8.82, 5.343, 4.501], [3.622, 5.357, 5.272], [9.198, 3.33, 1.403], [7.925, 3.005, 9.543], [3.853, 10.656, 3.28], [7.035, 6.963, 8.689], [10.441, 5.838, 2.219], [5.996, 4.9, 9.935], [2.611, 8.745, 9.748], [6.367, 2.965, 0.687], [9.714, 3.138, 5.784], [1.589, 3.005, 1.465], [1.52, 4.494, 6.311], [8.374, 1.117, 4.642], [4.867, 7.289, 9.952], [2.181, 7.52, 7.142], [10.443, 10.059, 9.79], [4.939, 5.823, 7.637], [2.751, 9.368, 1.259], [0.823, 4.151, 3.847], [10.666, 8.848, 1.203], [2.915, 10.318, 5.83], [8.373, 9.642, 6.097], [2.472, 5.146, 8.96], [6.456, 9.429, 3.769], [10.374, 10.435, 4.566], [6.053, 1.174, 2.892]], "Si": [[5.64, 6.2, 9.074], [6.397, 3.351, 10.081], [2.202, 1.607, 1.145], [2.38, 10.138, 2.599], [4.42, 1.243, 2.824], [6.589, 10.071, 10.599], [1.464, 5.764, 10.022]], "Sn": [[1.826, 8.631, 5.49], [10.314, 1.209, 5.512], [9.809, 3.739, 10.482], [9.289, 10.08, 0.544], [4.838, 9.791, 5.122], [0.786, 8.67, 8.677], [7.674, 1.864, 1.641], [9.005, 6.065, 8.554], [9.647, 8.02, 6.116], [8.63, 4.894, 2.535], [10.944, 7.752, 2.793], [7.176, 8.681, 7.548], [3.33, 10.62, 9.72], [10.691, 4.874, 5.424], [2.388, 1.05, 6.871], [6.967, 5.494, 5.6], [8.728, 2.944, 7.633], [2.651, 3.574, 4.746], [5.266, 1.946, 7.354], [0.217, 0.956, 9.124], [3.929, 6.428, 3.566], [6.704, 2.18, 4.711], [6.815, 7.759, 2.582], [8.429, 10.146, 4.066], [2.985, 5.688, 7.155], [1.438, 4.935, 1.982], [3.624, 7.84, 0.376]]}}, "run_times": ["melt and quench on the learned potential PET-MAD-S 1.6 (with VASP's single points, to correct its pressure), 6 runs (99 to 102 atoms): 2,893 to 4,945 s each on 16 vCPUs (AMD EPYC).", "r²SCAN+rVV10 relaxation in VASP, 6 runs (99 to 102 atoms): 481 to 1,255 s each on 16 vCPUs (AMD EPYC, Intel Xeon).", "r²SCAN response to a field in VASP, 4 runs (99 to 102 atoms): 1,787 to 4,104 s each on 16 vCPUs (AMD EPYC, Intel Xeon).", "r²SCAN+rVV10 force constants in VASP, 4 runs (99 to 102 atoms): 547 to 2,078 s each on 16 vCPUs (AMD EPYC, Intel Xeon).", "r²SCAN+rVV10 elastic constants in VASP, 6 runs (99 to 102 atoms): 1,109 to 2,080 s each on 16 vCPUs (AMD EPYC, Intel Xeon).", "HSE06 levels in VASP, 4 runs (99 to 102 atoms): 192 to 332 s each on 16 vCPUs (AMD EPYC, Intel Xeon).", "r²SCAN optical spectrum in VASP, 4 runs (99 to 102 atoms): 976 to 2,172 s each on 16 vCPUs (AMD EPYC, Intel Xeon).", "r²SCAN response to a field in VASP (again, by damped steps, as the Born charges had missed their sum rule) (102 atoms): 4,407 s on 16 vCPUs (AMD EPYC)."]}